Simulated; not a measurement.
{"material": "amorphous Ge₀.₆Mg₀.₄O₁.₃₇N₀.₁₅ on SiGe₃", "family": "amorphous insulators on silicon, germanium and other cubic channels", "design": {"channel": "SiGe3", "host": "Ge", "guest": "Mg", "share": 0.4, "nitrogen": 0.1}, "what": "one cell of amorphous Ge₀.₆Mg₀.₄O₁.₃₇N₀.₁₅", "formula": "Mg19Ge29N8O65", "method": "Quenched from the melt with the learned potential PET-MAD, which also gave the vibrations, and relaxed with its cell in r²SCAN (our DFT code). The gap with vibrations is from one snapshot, so its difference from the gap at rest is noisy. A gap is at Γ. It passes over one filled level for every 20 anions, and up to as many empty ones that are spread over fewer than ten atoms. The optical permittivity is from r²SCAN in VASP.", "check_against_measurements": {"summary": "This method failed its check, against internal photoemission from one group on 12 channels and photoemission from seven groups on silicon. Between channels, a change in the insulator's conduction edge over the channel's valence edge was 0.68 eV off (root mean square), where 0.5 was allowed and predicting no change gives 0.70. A change of insulator was 0.69 eV off for electrons, against 0.64, and 0.87 for holes, against 0.92. Without silica, both were about twice as far off as predicting no change. Against internal photoemission, the conduction edges of insulators other than silica lay 0.5 eV too low on silicon, on average, and 0.5 eV too high on germanium. Barriers for holes were 0.7 eV too high on average, and Al₂O₃'s and HfO₂'s on silicon 0.9 to 2.3 eV too high. Nine of the alloy channels weren't compared, SiGe among them. The channel's gap, which the barrier for electrons subtracts, is unchecked, as are the density, the permittivity and the bonds.", "properties": {}}, "caveats": ["By our own rule, a cell is partly crystallised if its cations' strongest Bragg peak is over half a perfect crystal's. Glassy ones have 0.15 to 0.4 of it, and some lie between.", "The hybrid's gaps of these glasses can miss those of real films by about 2 eV either way. Silica's is 9.9 eV against a measured 8.9 (Afanas'ev and Stesmans, 2000)."], "quench_ps": 14.7, "partly_crystallised": false, "density_g_cm3": 3.945, "optical_permittivity_zz": 3.092, "gap_ev": {"r2scan": 3.09, "hse06": 4.213, "dielectric_dependent_pbe0": 5.682, "dielectric_dependent_pbe0_with_vibrations": 5.416}, "cations": {"Ge": {"anions_around": 4.172, "median_bond_angstrom": 1.787}, "Mg": {"anions_around": 4.789, "median_bond_angstrom": 2.048}}, "largest_force_left_ev_angstrom": 0.04, "structure_from_learned_potential": {"lattice_angstrom": [[11.608, 0.0, 0.0], [0.0, 11.608, 0.0], [0.0, 0.0, 11.608]], "sites_fractional": [["N", 0.8797, 0.4038, 0.7383], ["O", 0.2625, 0.5879, 0.9234], ["N", 0.9163, 0.4229, 0.1829], ["O", 0.9481, 0.8972, 0.7703], ["N", 0.7593, 0.782, 0.1837], ["O", 0.6036, 0.3589, 0.6554], ["O", 0.2011, 0.6566, 0.636], ["Mg", 0.228, 0.7585, 0.489], ["Mg", 0.5134, 0.7001, 0.4493], ["O", 0.8962, 0.3625, 0.4421], ["O", 0.1141, 0.8728, 0.5533], ["N", 0.0068, 0.6656, 0.1358], ["O", 0.3824, 0.7411, 0.0851], ["O", 0.707, 0.9609, 0.3342], ["Ge", 0.4393, 0.9278, 0.5446], ["O", 0.3504, 0.6694, 0.4109], ["Ge", 0.4812, 0.8013, 0.9861], ["Ge", 0.6653, 0.816, 0.2971], ["Mg", 0.9196, 0.8285, 0.1074], ["Mg", 0.4217, 0.0757, 0.108], ["O", 0.2119, 0.2202, 0.6505], ["Mg", 0.7676, 0.5872, 0.7453], ["Mg", 0.1211, 0.044, 0.5751], ["Ge", 0.8514, 0.0409, 0.5264], ["Mg", 0.3723, 0.5021, 0.4384], ["Mg", 0.0314, 0.7626, 0.6611], ["Ge", 0.536, 0.4315, 0.7736], ["O", 0.5148, 0.5502, 0.5256], ["O", 0.6075, 0.1795, 0.3063], ["Ge", 0.2592, 0.1427, 0.7815], ["Ge", 0.1578, 0.5138, 0.6242], ["Ge", 0.8278, 0.0504, 0.7492], ["O", 0.027, 0.9443, 0.2132], ["O", 0.424, 0.2964, 0.5054], ["Mg", 0.6211, 0.0288, 0.9311], ["Mg", 0.7531, 0.2728, 0.3623], ["Ge", 0.9263, 0.5469, 0.08], ["O", 0.9412, 0.1027, 0.6306], ["O", 0.6401, 0.379, 0.4096], ["N", 0.0673, 0.9642, 0.9881], ["Mg", 0.2523, 0.4176, 0.8901], ["O", 0.6084, 0.3609, 0.8889], ["Ge", 0.1077, 0.6352, 0.248], ["N", 0.0088, 0.2043, 0.0599], ["O", 0.9424, 0.6338, 0.7581], ["Ge", 0.9844, 0.4998, 0.8101], ["O", 0.1298, 0.7472, 0.345], ["O", 0.979, 0.4694, 0.9566], ["O", 0.2081, 0.2429, 0.8857], ["Mg", 0.4743, 0.2727, 0.3491], ["Ge", 0.1596, 0.2428, 0.0353], ["O", 0.92, 0.749, 0.5194], ["Ge", 0.6306, 0.0719, 0.4017], ["Ge", 0.2893, 0.0312, 0.3393], ["O", 0.9237, 0.9909, 0.4089], ["O", 0.5064, 0.8025, 0.5851], ["O", 0.8702, 0.7608, 0.9649], ["O", 0.3445, 0.9624, 0.6568], ["Mg", 0.5657, 0.7366, 0.7339], ["O", 0.2664, 0.9313, 0.211], ["O", 0.6045, 0.3629, 0.1495], ["Ge", 0.0899, 0.929, 0.8371], ["Ge", 0.6263, 0.2901, 0.0219], ["O", 0.8445, 0.0095, 0.0839], ["O", 0.9169, 0.1271, 0.8577], ["O", 0.6069, 0.7179, 0.984], ["O", 0.7617, 0.9611, 0.8647], ["Ge", 0.9473, 0.0724, 0.9968], ["Ge", 0.824, 0.823, 0.8431], ["O", 0.0923, 0.5049, 0.3301], ["O", 0.7328, 0.7499, 0.7517], ["O", 0.2517, 0.6167, 0.1941], ["O", 0.7217, 0.1633, 0.759], ["O", 0.1388, 0.0438, 0.7506], ["Mg", 0.0189, 0.8534, 0.4154], ["O", 0.7781, 0.5598, 0.041], ["O", 0.5059, 0.9424, 0.0299], ["Ge", 0.9475, 0.4626, 0.3313], ["O", 0.593, 0.5686, 0.7685], ["Mg", 0.5693, 0.1487, 0.6843], ["O", 0.5338, 0.0469, 0.5185], ["O", 0.595, 0.6013, 0.203], ["Mg", 0.2738, 0.7002, 0.7975], ["O", 0.3954, 0.1175, 0.2786], ["O", 0.1304, 0.4646, 0.768], ["O", 0.4274, 0.4284, 0.295], ["Mg", 0.3529, 0.7664, 0.2669], ["O", 0.2099, 0.3782, 0.0564], ["Ge", 0.892, 0.4352, 0.5848], ["O", 0.5171, 0.8124, 0.3094], ["O", 0.1771, 0.0834, 0.4153], ["Ge", 0.6936, 0.6697, 0.1012], ["O", 0.7815, 0.2761, 0.0131], ["Ge", 0.8916, 0.2815, 0.129], ["O", 0.8638, 0.5872, 0.3455], ["O", 0.7691, 0.9657, 0.6286], ["N", 0.4253, 0.7946, 0.8375], ["O", 0.4292, 0.5002, 0.0581], ["O", 0.5449, 0.0066, 0.7801], ["O", 0.1479, 0.8001, 0.804], ["O", 0.0228, 0.509, 0.5575], ["O", 0.6883, 0.7303, 0.4276], ["Ge", 0.3405, 0.3038, 0.6265], ["Ge", 0.4105, 0.9456, 0.7963], ["Ge", 0.815, 0.6578, 0.4704], ["Ge", 0.3172, 0.6018, 0.0598], ["O", 0.7462, 0.1431, 0.4779], ["Ge", 0.1449, 0.9844, 0.1285], ["O", 0.555, 0.1602, 0.0211], ["N", 0.7677, 0.5373, 0.5678], ["Mg", 0.8759, 0.034, 0.2513], ["O", 0.2268, 0.1179, 0.102], ["O", 0.3446, 0.9109, 0.4262], ["O", 0.3837, 0.4156, 0.7572], ["Mg", 0.8159, 0.2761, 0.8384], ["Ge", 0.6277, 0.4553, 0.5335], ["O", 0.8494, 0.2011, 0.247], ["O", 0.2626, 0.4325, 0.557], ["Ge", 0.512, 0.4776, 0.184], ["O", 0.4059, 0.196, 0.7273], ["O", 0.3212, 0.0352, 0.88]]}, "structure_after_r2scan": {"lattice_angstrom": [[11.491, -0.289, -0.03], [-0.289, 11.977, 0.208], [-0.03, 0.208, 11.388]], "sites_fractional": [["N", 0.8789, 0.4093, 0.7449], ["O", 0.2601, 0.5882, 0.9199], ["N", 0.9048, 0.4185, 0.1852], ["O", 0.9548, 0.886, 0.7659], ["N", 0.7686, 0.794, 0.1812], ["O", 0.5968, 0.3659, 0.6646], ["O", 0.199, 0.6639, 0.6451], ["Mg", 0.2249, 0.755, 0.4893], ["Mg", 0.5089, 0.6981, 0.4585], ["O", 0.8932, 0.3657, 0.453], ["O", 0.1138, 0.8706, 0.547], ["N", 0.007, 0.6592, 0.1308], ["O", 0.3861, 0.7322, 0.0883], ["O", 0.6724, 0.9664, 0.2944], ["Ge", 0.443, 0.9171, 0.5539], ["O", 0.3416, 0.6583, 0.4198], ["Ge", 0.4868, 0.804, 0.9933], ["Ge", 0.6602, 0.8136, 0.2871], ["Mg", 0.9373, 0.8179, 0.1128], ["Mg", 0.4307, 0.0593, 0.1033], ["O", 0.2037, 0.2273, 0.6511], ["Mg", 0.7704, 0.5896, 0.7571], ["Mg", 0.1179, 0.0357, 0.5655], ["Ge", 0.8284, 0.0218, 0.5103], ["Mg", 0.3706, 0.4982, 0.4355], ["Mg", 0.0314, 0.7617, 0.6635], ["Ge", 0.5292, 0.4329, 0.7822], ["O", 0.5183, 0.5476, 0.5245], ["O", 0.5974, 0.2009, 0.302], ["Ge", 0.257, 0.1461, 0.782], ["Ge", 0.1584, 0.5232, 0.627], ["Ge", 0.8228, 0.0584, 0.7331], ["O", 0.0156, 0.9436, 0.213], ["O", 0.4099, 0.3239, 0.4965], ["Mg", 0.6553, 0.0227, 0.9727], ["Mg", 0.7533, 0.2615, 0.3721], ["Ge", 0.9249, 0.54, 0.0782], ["O", 0.9337, 0.0868, 0.6065], ["O", 0.6543, 0.3771, 0.4237], ["N", 0.0579, 0.97, 0.989], ["Mg", 0.2523, 0.4191, 0.8901], ["O", 0.577, 0.3282, 0.8852], ["Ge", 0.1066, 0.6317, 0.2475], ["N", 0.0069, 0.2068, 0.0557], ["O", 0.9472, 0.6345, 0.773], ["Ge", 0.9873, 0.5015, 0.8161], ["O", 0.131, 0.7463, 0.3362], ["O", 0.9885, 0.4641, 0.9647], ["O", 0.2086, 0.24, 0.8881], ["Mg", 0.5055, 0.3144, 0.361], ["Ge", 0.163, 0.2416, 0.0397], ["O", 0.9246, 0.7415, 0.5164], ["Ge", 0.5903, 0.0681, 0.3643], ["Ge", 0.3026, 0.9995, 0.3405], ["O", 0.8941, 0.9602, 0.3967], ["O", 0.5038, 0.7934, 0.597], ["O", 0.8499, 0.7754, 0.973], ["O", 0.3589, 0.9659, 0.6661], ["Mg", 0.567, 0.7347, 0.7541], ["O", 0.2604, 0.925, 0.2035], ["O", 0.6112, 0.3765, 0.138], ["Ge", 0.0911, 0.9301, 0.8388], ["Ge", 0.6279, 0.2854, 0.0267], ["O", 0.8186, 0.0389, 0.0666], ["O", 0.9276, 0.1262, 0.8418], ["O", 0.6145, 0.7338, 0.9673], ["O", 0.7675, 0.9643, 0.8557], ["Ge", 0.9442, 0.0783, 0.989], ["Ge", 0.8225, 0.8314, 0.8356], ["O", 0.0833, 0.5062, 0.3341], ["O", 0.7368, 0.7465, 0.7489], ["O", 0.2499, 0.6046, 0.1949], ["O", 0.7378, 0.1768, 0.7407], ["O", 0.1421, 0.0415, 0.7438], ["Mg", 0.0154, 0.8504, 0.4061], ["O", 0.7859, 0.5698, 0.0197], ["O", 0.5198, 0.9337, 0.0498], ["Ge", 0.9355, 0.4635, 0.3339], ["O", 0.5931, 0.5653, 0.7874], ["Mg", 0.5702, 0.187, 0.739], ["O", 0.5245, 0.0336, 0.5019], ["O", 0.6185, 0.6132, 0.1776], ["Mg", 0.2745, 0.7135, 0.8028], ["O", 0.4361, 0.0515, 0.2804], ["O", 0.1294, 0.4648, 0.7707], ["O", 0.4497, 0.4526, 0.2892], ["Mg", 0.35, 0.7441, 0.2677], ["O", 0.2193, 0.3733, 0.0597], ["Ge", 0.89, 0.4434, 0.5897], ["O", 0.5124, 0.7886, 0.3041], ["O", 0.1986, 0.0699, 0.4061], ["Ge", 0.7209, 0.6917, 0.0745], ["O", 0.7839, 0.2821, 0.0066], ["Ge", 0.8921, 0.2786, 0.1302], ["O", 0.8537, 0.5829, 0.3433], ["O", 0.7536, 0.9603, 0.6315], ["N", 0.4283, 0.8108, 0.8449], ["O", 0.4333, 0.5073, 0.0462], ["O", 0.5523, 0.0369, 0.818], ["O", 0.1533, 0.8076, 0.8207], ["O", 0.0204, 0.5233, 0.5614], ["O", 0.6897, 0.7352, 0.4264], ["Ge", 0.3317, 0.3143, 0.6251], ["Ge", 0.4208, 0.9614, 0.8106], ["Ge", 0.812, 0.658, 0.4665], ["Ge", 0.318, 0.597, 0.0584], ["O", 0.7314, 0.1163, 0.4505], ["Ge", 0.1391, 0.9893, 0.1321], ["O", 0.57, 0.1513, 0.0434], ["N", 0.7683, 0.5418, 0.5746], ["Mg", 0.8432, 0.0254, 0.2415], ["O", 0.2245, 0.1208, 0.1145], ["O", 0.3419, 0.8846, 0.4367], ["O", 0.377, 0.4168, 0.7582], ["Mg", 0.8399, 0.2695, 0.8367], ["Ge", 0.6301, 0.4592, 0.5397], ["O", 0.8472, 0.1953, 0.2496], ["O", 0.2544, 0.4417, 0.5596], ["Ge", 0.5303, 0.4937, 0.1667], ["O", 0.4, 0.2044, 0.7238], ["O", 0.3203, 0.0409, 0.8879]]}, "run_times": ["r²SCAN and HSE06 on the channel's crystal in our DFT code (8 atoms): 227 s on 16 vCPUs (AMD EPYC).", "melt, quench and vibrations of the glass with PET-MAD, 6 runs (121 atoms): 3,193 to 3,471 s each on 4 vCPUs (AMD EPYC).", "r²SCAN relaxation of the glass in our DFT code, 6 runs (121 atoms): 292 to 993 s each on 16 vCPUs (AMD EPYC, Intel Xeon).", "levels of the glass in our DFT code, once with HSE06 and twice with dielectric-dependent PBE0, 6 runs (121 atoms): 410 to 2,894 s each on 16 vCPUs (AMD EPYC, Intel Xeon).", "melt and quench of the insulator on the channel with PET-MAD, 10 runs (247 atoms): 771 to 1,704 s each on 16 vCPUs (AMD EPYC, Intel Xeon).", "r²SCAN relaxation of the stack in our DFT code, 10 runs (247 atoms): 193 to 1,068 s each on 16 vCPUs (Intel Xeon)."]}